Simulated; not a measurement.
{"formula": "Sr4SnP", "space_group": "P4/mmm", "property": "magnetic ground state among collinear orders", "method": {"name": "r²SCAN", "program": "dft", "known_error": "On metals with no moment on V to Ni or in an f shell in our tests, it told rightly whether a magnet has a net moment or is an antiferromagnet in 4 of 7, gave moments to 7 of 18 that have no magnetic order, and made weak magnets' moments several times too large. Its competing phases and elements may have used any of our builds. Put on one zero, their energies agreed within 0.13 meV per atom in nine of ten, but about one magnetic run in fifty ended in another state."}, "notes": ["The moments are spins alone, and a site's is that within a sphere whose radius is about 0.4 of its atom's shortest bond.", "The values leave out spin–orbit coupling."], "caution": "Some of these results are doubtful; see the notes after them.", "structure": {"cell": {"a": 5.389, "c": 7.665}, "sites": [["Sr", "4i", 0, 0.5, 0.2656], ["Sn", "1a", 0, 0, 0], ["P", "1d", 0.5, 0.5, 0.5]], "relaxed_in": "r²SCAN", "starting_structure": "a calculated one from the Alexandria database"}, "values": {"magnetic_order": "antiferromagnetic", "kind_of_order_is_decided_in_this_method": true, "net_moment_μB_per_formula_unit": 0.0, "site_moments_μB": {"Sr": [0.02, -0.02, 0.0]}, "list_of_orders": [{"order": "the ground state's order (spins opposed in all of the Sr–Sr pairs at 4.04 Å and all of the bridged Sr–Sr pairs at 5.39 Å)", "energy_meV_per_magnetic_atom": -19.9}, {"order": "spins opposed in none of the Sr–Sr pairs at 4.04 Å and all of the bridged Sr–Sr pairs at 5.39 Å", "energy_meV_per_magnetic_atom": -10.0}, {"order": "spins opposed in all of the Sr–Sr pairs at 4.04 Å and none of the bridged Sr–Sr pairs at 5.39 Å", "energy_meV_per_magnetic_atom": -6.8}, {"order": "parallel spins", "energy_meV_per_magnetic_atom": 0}]}, "ground_state": {"method": "r²SCAN", "program": "dft", "energy_above_hull_meV_per_atom": 54}, "notes_on_the_results": {"notes": ["By their coarse meshes of k-points, the list's energies can be several meV off.", "Spins are parallel out to 3.59 Å, and opposed in all of the Sr–Sr pairs at 4.07 Å and in half at 5.39 Å. Each spin is spread over several atoms or lies between them. The spin density's absolute value adds up to 0.59 μB per formula unit, and the moments within atomic spheres, without their signs, to 0.04. The state that counts as parallel spins has a net moment of 0.69 μB per formula unit. DFT often gives a metal weak moments that the real one lacks, so this one's may not be real.", "This is the lowest state found from 15 collinear starts. The list's distances and energies, per magnetic atom, are from rougher runs with fewer k-points, on the structure relaxed from parallel spins. With the two compared states relaxed and with the full k-points, this state lies 17.4 meV per magnetic atom below parallel spins. Most of the moment lies outside the spheres of the atoms that count as magnetic, so these energies aren't couplings between those atoms' spins. The list leaves out the starts that lost their opposed spins, or that were compared only on other k-points. The atoms that count as magnetic here are half of the Sr."]}}